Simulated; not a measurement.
{"material": "amorphous Al₆₅Si₁₉B₁₆ oxynitride with 38% N", "nominal_atomic_percent": {"Al": 27.77, "B": 6.84, "N": 21.76, "O": 35.51, "Si": 8.12}, "how_its_cells_were_made": "The learned potential PET-MAD-S 1.6 cooled 6 melts of about 101 atoms (starting temperature 3300 to 4300 K) at 92 to 120 K/ps, with its pressure corrected to DFT's, to 45% of their starting temperature, and then to 300 K in a few ps. VASP, in r²SCAN+rVV10 without spin, then relaxed each glass's atoms and volume at 0 K. Springs kept the hot anions from pairing. So fast a quench leaves more disorder than a real glass has, and the composition may really crystallise or unmix.", "cell": "Number 5 of 6. One cell's values scatter about the glass's.", "atoms_in_the_cell": {"Al": 26, "B": 7, "N": 21, "O": 34, "Si": 8}, "structure": {"method": "A learned potential's quench, last relaxed in r²SCAN+rVV10 by our DFT code.", "cubic_cell_side_angstrom": 10.1, "positions_angstrom": {"Al": [[0.22, 6.72, 1.34], [2.04, 8.47, 0.73], [0.63, 1.79, 9.09], [9.43, 8.28, 3.27], [4.22, 7.53, 5.94], [2.78, 1.85, 3.55], [8.1, 5.31, 2.16], [6.33, 9.02, 4.14], [5.22, 6.04, 8.79], [4.76, 5.07, 1.44], [5.75, 3.15, 8.88], [0.15, 2.78, 2.21], [4.72, 0.25, 6.11], [5.48, 1.75, 1.06], [7.25, 2.15, 6.38], [6.66, 7.77, 7.25], [0.43, 4.5, 7.24], [8.87, 3.75, 9.76], [2.29, 8.95, 4.65], [1.97, 9.36, 7.67], [9.48, 0.42, 4.89], [3.31, 4.73, 7.02], [8.51, 2.94, 4.21], [3.68, 0.61, 9.74], [3.25, 5.6, 4.21], [6.1, 4.57, 5.93]], "B": [[6.13, 0.31, 8.34], [8.68, 6.15, 6.54], [9.55, 8.59, 6.88], [4.0, 7.47, 2.93], [6.51, 6.83, 2.67], [0.73, 6.73, 7.88], [3.55, 9.78, 2.26]], "N": [[3.26, 7.45, 4.34], [9.71, 5.37, 5.72], [1.95, 5.77, 7.93], [9.37, 1.54, 3.21], [6.64, 1.7, 2.45], [4.52, 3.36, 0.78], [3.39, 8.42, 1.92], [4.37, 5.27, 5.64], [9.02, 5.53, 0.56], [5.41, 1.25, 9.23], [1.46, 6.91, 0.12], [8.05, 9.56, 3.79], [9.34, 4.22, 3.14], [3.23, 9.21, 6.33], [0.14, 8.63, 1.57], [6.35, 5.53, 2.05], [3.95, 0.75, 1.43], [6.72, 3.13, 4.79], [5.54, 7.76, 3.08], [9.45, 5.97, 8.0], [0.68, 8.07, 7.42]], "O": [[1.75, 4.7, 4.23], [1.96, 2.65, 2.18], [7.18, 3.43, 9.87], [4.91, 7.16, 7.55], [5.82, 8.52, 5.78], [9.91, 2.62, 0.54], [8.09, 0.09, 1.02], [2.39, 1.95, 9.7], [1.98, 3.52, 6.82], [8.69, 8.09, 9.59], [8.47, 7.7, 6.59], [1.66, 1.74, 4.93], [6.44, 9.12, 8.48], [2.69, 9.34, 9.32], [6.3, 0.79, 6.99], [5.51, 0.58, 4.52], [4.56, 4.43, 8.28], [3.03, 0.09, 3.54], [1.5, 1.05, 7.52], [2.07, 4.36, 0.28], [4.04, 6.08, 10.08], [4.26, 2.74, 3.67], [0.04, 0.18, 9.46], [3.87, 1.8, 6.47], [0.3, 6.62, 3.18], [6.6, 3.44, 7.32], [0.53, 9.13, 4.4], [9.87, 3.22, 8.31], [7.98, 7.01, 2.91], [9.35, 9.86, 6.54], [3.72, 5.92, 2.56], [8.87, 2.03, 5.71], [6.92, 6.43, 8.89], [7.25, 5.87, 6.34]], "Si": [[2.27, 1.96, 6.4], [2.86, 3.02, 0.77], [8.49, 6.51, 9.34], [9.3, 9.34, 0.34], [5.73, 2.11, 3.84], [2.43, 5.76, 9.63], [0.24, 5.27, 4.15], [8.03, 0.69, 2.54]]}}, "density": {"method": "The volume that VASP's r²SCAN+rVV10 gave after the learned potential's quench.", "known_error": "It was 4% from the measured density (root mean square) in 45 oxide glasses and dense films.", "g_per_cm3": 2.97}, "thermal_conductivity": {"method": "Calculated by the harmonic theory of Allen and Feldman, in r²SCAN+rVV10 without spin, by our plane-wave PAW DFT code. That relaxed the cell's atoms again at its volume, to 0.003 eV/Å, and found its force constants by perturbation theory, at 500 eV and Γ. They were interpolated to 4×4×4 wavevectors, with the long-ranged forces of the Born charges. A mode's diffusivity sums its couplings to the others by the heat flux, and we gave that sum's delta function a Gaussian's standard deviation of 1.8 meV, which is four spacings of the lower half of the modes. The modes have Bose–Einstein statistics, and the structure is frozen at every temperature. Anharmonicity, the long free paths of sound waves, any electrons' heat and a film's interfaces are left out.", "known_error": "It usually reads low, and it failed its check on films. For about 55 bulk oxide glasses at room temperature, it gave a median 0.8 of the measured value, and 0.65 to 1.1 for eight in ten. About a quarter of those were measured as diffusivities, which we multiplied by our own heat capacities. For 19 oxide and nitride films the median was 0.8 too, but that range was 0.5 to 1.6, and it predicted the changes between one laboratory's films no better than assuming none. In–Zn and In–Ga–Zn oxides read 0.45 to 0.75, and no oxide of Hf or Zr could be checked. Other temperatures are nearly unchecked, and the cold values can be much lower still, as Si₃N₄'s was at 100 K.", "cautions": ["Some of these results are doubtful; see the notes after them."], "at_300_k_w_per_m_k": 1.34, "along_x_y_and_z_at_300_k_w_per_m_k": [1.39, 1.34, 1.27], "by_temperature_w_per_m_k": {"100 K": 0.521, "150 K": 0.817, "200 K": 1.04, "250 K": 1.21, "300 K": 1.34, "400 K": 1.5, "500 K": 1.6, "600 K": 1.66}, "notes_on_the_results": {"cautions": ["In this cell, halving or doubling the Gaussian changes the value at 100 K by 13%."]}}, "dielectric_response": {"method": "Perturbation theory in r²SCAN+rVV10 by our DFT code, on a shifted 2×2×2 mesh, with the ions' part from the harmonic modes at Γ. One soft mode can dominate that part in a cell.", "known_error": "These weren't themselves checked against measurements. In 356 oxide cells both constants were a median 2% above those of a method in VASP, whose static constant erred by about 25% against measured oxides. That one was 1.6 to 1.8 times too high for five of nine films with much La or Zr, and only 0.4 to 0.6 of the four highest measured constants, those of Nb₂O₅, SrTa₂O₆, LaLuO₃ and a bismuth borate.", "electronic_dielectric_constant": 3.26, "static_dielectric_constant": 7.95, "mean_born_charges_e": {"Al": 2.76, "B": 2.14, "N": -2.23, "O": -1.92, "Si": 3.17}}, "run_times": ["r²SCAN+rVV10 relaxation, perturbation theory with a field and Allen–Feldman sums in our DFT code (96 atoms): 303 s on 16 vCPUs (AMD EPYC)."]}